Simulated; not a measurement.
{"formula": "CuSbS2", "space_group": "Pnma", "property": "self-trapping of a carrier as a small polaron", "of": {"carrier": "electron"}, "method": {"name": "r²SCAN+rVV10 supercell at one k-point, searched from several distortions in PBEsol, with the carrier's self-interaction avoided by taking its energy from an orbital of the distorted, neutral cell and its forces from a run with a twentieth of it", "program": "VASP 6.6.1, with our DFT code for the permittivities", "known_error": "In 34 cases in oxides and halides, of which only three were free holes, it agreed with measurement on whether a carrier traps itself."}, "notes": ["A starting distortion around a single atom was calculated for Sb and Cu, and for no other element.", "The values leave out spin–orbit coupling.", "The remaining notes are on the crystal's structure and ground state.", "r²SCAN+rVV10 puts Cu's and Ag's filled d levels too high, so such a compound's gap is typically 0.6 to 1.1 eV too narrow, and can close."], "caution": "The crystal's structure or ground state is in some doubt; see the notes after the results.", "values": {"trapping_energy_eV": 0.0}, "structure": {"cell": {"a": 6.045, "b": 3.772, "c": 14.41}, "sites": [["Cu", "4c", 0.2458, 0.25, 0.1736], ["Sb", "4c", 0.2738, 0.25, 0.9364], ["S", "4c", 0.1216, 0.25, 0.3224], ["S", "4c", 0.378, 0.25, 0.5986]], "relaxed_in": "r²SCAN+rVV10", "starting_structure": "a measured one from the Crystallography Open Database"}, "ground_state": {"method": "r²SCAN+rVV10", "program": "our DFT code", "energy_above_hull_meV_per_atom": 2, "magnetic_order": "none"}, "notes_on_the_results": {"notes": ["The supercell has 64 atoms, and its images lie 9.7 Å apart. In that cell, at one mean-value k-point, away from Γ, VASP relaxed four starting distortions with PBEsol, in which none bound the electron, and then the likeliest of them with r²SCAN+rVV10. In r²SCAN+rVV10, at that k-point, the undistorted cell's lowest empty orbital is 38% on S, 36% on Sb and 26% on Cu, counting only what lies within spheres about the atoms, which would miss much of it if it is s-like.", "No self-trapped electron was found. From the likeliest starting structure it spread too far to count as localised in both functionals, even when the forces that it exerts on the atoms were artificially increased. So the trapping energy is given as 0. A large polaron, wider than the cell, isn't ruled out.", "The remaining notes are on the crystal's structure and ground state.", "Learned potentials relaxed some other structures of this formula and put them higher, and DFT didn't calculate them, so one may still be lower."]}, "run_times": {"this_property": ["Our DFT code, r²SCAN single point, 2 runs (16 atoms): 13 s (30 k-points) and 25 s (120 k-points) on 4 vCPUs (Intel Xeon).", "Our DFT code, r²SCAN single point with band energies (16 atoms, 30 k-points, bands at 56 k-points): 8 s on 16 vCPUs (AMD EPYC).", "Our DFT code, r²SCAN single point with band energies, 4 runs (16 atoms, 30 k-points): from 12 s (bands at 15 k-points) to 23 s (bands at 29 k-points) on 4 vCPUs, summing to 74 s.", "Our DFT code, r²SCAN DFPT Γ-point phonons, permittivity and Born charges with their ground state (16 atoms, 80 k-points, further k-points of its own for the field's response): 1.9 min on 16 vCPUs (AMD EPYC).", "pydefect, finite-size charge corrections: 4 s on 4 vCPUs (AMD EPYC)."]}}